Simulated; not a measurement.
{"formula": "FeGa3", "space_group": "P4_2/mnm", "property": "Mössbauer parameters", "of": {"nucleus": "57Fe"}, "method": {"name": "r²SCAN", "program": "dft", "known_error": "In our tests its isomer shifts missed 37 measured ones by 0.07 mm/s on average, and its splittings were typically a quarter off, but far more in FeSi, FeP and FeSe and where d orbitals are nearly degenerate."}, "notes": ["The parameters are for atoms at rest. The splitting has the sign of eQVzz, for the excited nucleus's tabulated quadrupole moment Q of +160 mb (Stone, IAEA, INDC(NDS)-0833, 2021).", "The isomer shift is against α-iron, at room temperature, from the density at the nucleus by a straight line that is fitted to measured shifts.", "The remaining notes are on the crystal's structure and ground state.", "In an intermetallic compound, boride, carbide or silicide of a transition metal, the gap in r²SCAN can be too wide as well as too narrow."], "structure": {"cell": {"a": 6.185, "c": 6.495}, "sites": [["Fe", "4f", 0.157, 0.157, 0], ["Ga", "4c", 0, 0.5, 0], ["Ga", "8j", 0.3447, 0.3447, 0.2637]], "relaxed_in": "r²SCAN", "starting_structure": "a measured one from the Crystallography Open Database"}, "values": {"sites": {"Fe": {"isomer_shift_mm_per_s": 0.24, "quadrupole_splitting_mm_per_s": 0.25, "Vzz_1e21_V_per_m2": 1.47, "asymmetry": 0.11, "Vzz_axis": "along c"}}}, "measured": ["The measured isomer shift of its Fe atoms is 0.28 mm/s, against α-iron, at 300 K, by Mössbauer spectroscopy, on a powder (Ahmed et al., “Synthesis and characterization of the semiconducting intermetallic compound FeGa₃”).", "The measured quadrupole splitting of its Fe atoms is 0.31 mm/s, at room temperature, by Mössbauer spectroscopy, on a powder (Martin et al., arXiv:2302.12137, 2023)."], "ground_state": {"method": "r²SCAN", "program": "dft", "energy_above_hull_meV_per_atom": 0, "magnetic_order": "none"}, "notes_on_the_results": {"notes": ["By Löwdin's projections, Fe's d orbitals hold 7.13 electrons, and dxy + dx²−y² − (dxz + dyz)/2 − dz² is +0.02, with z along the axis of Vzz. These counts move charge from anions to cations, so they compare only between sites with like neighbours, and to about 0.03 electron. A positive imbalance makes Vzz more positive, but uneven p orbitals, which aren't counted, often outweigh it."]}, "run_times": {"this_property": ["r²SCAN single point with electric field gradients (16 atoms, 150 k-points): 15 s on 4 vCPUs (Intel Xeon).", "r²SCAN single point (16 atoms, 150 k-points): 22 s on 4 vCPUs (Intel Xeon).", "Together these used 2.5 vCPU-minutes."]}}